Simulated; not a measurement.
{"formula": "KV2IO8", "space_group": "C2/m", "property": "electric field gradients and quadrupole couplings", "method": {"name": "r²SCAN", "program": "dft", "known_error": "In our tests on 74 crystals, 83 quadrupole couplings of various elements lay typically 10% from the measured ones, and within 25% four times in five, though small ones can be far off."}, "notes": ["The gradients are for atoms at rest. Vzz is the tensor's principal value of largest size. A coupling is the size of eQVzz/h, for the isotope's tabulated quadrupole moment Q (Stone, IAEA, INDC(NDS)-0833, 2021). A site's number counts its element's sites in the structure's order.", "Spin–orbit coupling is left out, which can move the gradients at and beside I. In our tests it moved some heavy elements' by next to nothing, and Bi's in Bi₂Se₃ by over half.", "The remaining notes are on the crystal's structure and ground state.", "The gap in r²SCAN is typically 20 to 30% too narrow, by our tests."], "values": {"sites": {"K": {"Vzz_1e21_V_per_m2": -2.29, "asymmetry": 0.41, "isotope": "39K", "quadrupole_coupling_size_MHz": 3.33, "highest_NQR_line_MHz": 1.71}, "V": {"Vzz_1e21_V_per_m2": -2.71, "asymmetry": 0.73, "isotope": "51V", "quadrupole_coupling_size_MHz": 3.41, "highest_NQR_line_MHz": 0.689}, "I": {"Vzz_1e21_V_per_m2": -6.68, "asymmetry": 0.54, "Vzz_axis": "along b", "isotope": "127I", "quadrupole_coupling_size_MHz": 111, "highest_NQR_line_MHz": 31.7}, "O1": {"Vzz_1e21_V_per_m2": 8.04, "asymmetry": 0.09, "isotope": "17O", "quadrupole_coupling_size_MHz": 4.97, "highest_NQR_line_MHz": 1.49}, "O2": {"Vzz_1e21_V_per_m2": 0.61, "asymmetry": 0.07, "isotope": "17O", "quadrupole_coupling_size_MHz": 0.379, "highest_NQR_line_MHz": 0.114}, "O3": {"Vzz_1e21_V_per_m2": 9.17, "asymmetry": 0.3, "isotope": "17O", "quadrupole_coupling_size_MHz": 5.67, "highest_NQR_line_MHz": 1.67}}}, "structure": {"cell": {"a": 8.817, "b": 5.753, "c": 7.861, "beta": 93.41}, "sites": [["K", "2a", 0, 0, 0], ["V", "4i", 0.3732, 0, 0.7087], ["I", "2c", 0, 0, 0.5], ["O", "4i", 0.2319, 0, 0.545], ["O", "4i", 0.3039, 0, 0.8934], ["O", "8j", 0.0161, 0.2459, 0.3101]], "relaxed_in": "r²SCAN", "starting_structure": "a calculated one from the Alexandria database"}, "ground_state": {"method": "r²SCAN", "program": "dft", "energy_above_hull_meV_per_atom": 78, "magnetic_order": "none"}, "notes_on_the_results": {"notes": ["By Löwdin's projections, I's p orbital along the axis of Vzz holds 0.87 electrons, and the two across it 0.83 each on average. These counts move charge from anions to cations, so they compare only between sites with like neighbours, and to about 0.03 electron. In our tests an imbalance of under 0.2 electron followed the gradient poorly."]}, "run_times": {"this_property": ["r²SCAN single point with electric field gradients (12 atoms, 196 k-points): 21 s on 4 vCPUs (Intel Xeon).", "r²SCAN single point (12 atoms, 196 k-points): 50 s on 4 vCPUs (Intel Xeon).", "Together these used 4.7 vCPU-minutes."]}}